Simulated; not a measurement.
{"formula": "GdRh2B2C", "space_group": "I4/mmm", "property": "magnetic ground state among collinear orders", "method": {"name": "r²SCAN", "program": "dft", "known_error": "On compounds whose moments are Gd's in our tests, it told rightly whether a magnet has a net moment or is an antiferromagnet in 74 of 88, and gave a net moment to 14 of the 68 antiferromagnets. Its competing phases and elements may have used one too. Put on one zero, their energies agreed within 0.13 meV per atom in nine of ten, but about one magnetic run in fifty ended in another state."}, "notes": ["The moments are spins alone, and a site's is that within a sphere whose radius is about 0.4 of its atom's shortest bond.", "The polarisation is averaged over about 0.1 eV.", "r²SCAN can choose the wrong magnetic order in a metal."], "caution": "Some of these results are doubtful; see the notes after them.", "values": {"magnetic_order": "ferromagnetic", "kind_of_order_is_decided_in_this_method": false, "net_moment_μB_per_formula_unit": 6.98, "magnetisation_T": 1.1, "site_moments_μB": {"Gd": 6.97, "Rh": -0.04, "C": -0.04}, "spin_polarisation_at_fermi_level_percent": 2, "list_of_orders": [{"order": "parallel spins", "energy_meV_per_magnetic_atom": 0}, {"order": "spins opposed in half of the Gd–Gd pairs at 3.79 Å and half at 5.82 Å", "energy_meV_per_magnetic_atom": 0.3}, {"order": "spins opposed in all of the Gd–Gd pairs at 3.79 Å and half at 5.82 Å", "energy_meV_per_magnetic_atom": 3.9}, {"order": "spins opposed in none of the Gd–Gd pairs at 3.79 Å and all at 5.82 Å", "energy_meV_per_magnetic_atom": 5.0}]}, "structure": {"cell": {"a": 3.79, "c": 10.323}, "sites": [["Gd", "2a", 0, 0, 0], ["Rh", "4d", 0, 0.5, 0.25], ["B", "4e", 0, 0, 0.3552], ["C", "2b", 0, 0, 0.5]], "relaxed_in": "r²SCAN", "starting_structure": "a calculated one from the Materials Project"}, "ground_state": {"method": "r²SCAN", "program": "dft", "energy_above_hull_meV_per_atom": 0}, "notes_on_the_results": {"notes": ["By their coarse meshes of k-points, the list's energies can be several meV off.", "The magnetic order is undecided, since the lowest states are too close to rank with confidence. One of them has opposed spins and no net moment, and the values are for another.", "This is the lowest state found from four collinear starts. The list's distances and energies, per Gd, are from rougher runs with fewer k-points, on the structure relaxed from parallel spins. With the full k-points, and relaxed only where that promised a gain, the best other state lies 2.1 meV per Gd higher."]}}